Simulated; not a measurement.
{"subject": "A step of wet etching: the Ge–Si bond of GeH₂(SiH₃)–SiH₃, attacked in water by HO₂⁻, as an oxidant, with 1 further water molecule", "context": "The cluster is a free molecule that stands for one site of SiGe, with no lattice to hold it. The etchant is met in the SC-1 clean. Clusters and etchants are crossed systematically, so this needn't be a workable etch, and one step's rate isn't a film's etch rate.", "cluster_smiles": "[SiH3][GeH2:1][SiH3:2]", "etchant_smiles": "[O-:3][OH:4]", "numbered_atoms": "1 is the centre, 2 leaves it, and 3 or an atom like it attacks, and parts from 4. Protons on N, O, S and halogens are free to move, so the names are of the starting forms.", "total_charge": -1, "method": {"search": "A learned potential (OrbMol-v2), with a correction for the solvent that we fitted to DFT, searched at random for the complexes, intermediates and saddles, with protons passing directly or by way of the other molecules. It kept only paths on which the named etchant breaks the named bond, though a water may bind the centre too, and which leave the cluster's other bonds whole. So an attack by another of the molecules, on another bond or on a capping group may be faster. Most of that search ran on a quicker network that we taught to copy the potential, which then refined the lowest. A further search sought only a 1,2-shift, in which the oxidant's O binds one end of the bond, and the other end moves on to it as the oxidant splits. All structures are closed shells, so no path by way of radicals, or of the solid's own electrons and holes, was searched.", "structures_and_vibrations": "B3LYP-D4 in PySCF, in a C-PCM continuum of water with SMD's radii (but at least 2 Å for metals), then converged the lowest candidates, followed each saddle downhill to both its ends by relaxations in short steps, and gave the vibrations, by differences of its forces. Its basis is def2-SVP on H to F, and def2-TZVP on heavier atoms without the main groups' f functions, with diffuse functions on N, chalcogens and halogens. Every structure, vibration and energy here is from DFT or beyond. ", "energies": "Final energies are single points by PySCF, in the def2-TZVPD basis with density fitting, in SMD's continuum of water at 25 °C, with SMD18's radii for Br and I and at least 2 Å for each metal. Elements past Kr have def2's scalar-relativistic core potentials, and there is no other relativity, no spin–orbit coupling and no counterpoise correction. The second continuum is C-PCM, with 1.2 times the van der Waals radii (1.32 Å for H, and at least 2.4 Å for metals) and no surface tensions. The values in a vacuum are on the same structures. There most ions with two or more negative charges don't bind their last electrons, which only the basis holds in. CCSD(T) is a composite estimate of its basis limit in a vacuum, with ωB97M-V's solvation energy added: Hartree–Fock in quadruple zeta, MP2's correlation extrapolated from triple and quadruple zeta (both by PySCF), and Psi4's DLPNO-CCSD(T) less its local MP2 in triple zeta, with its normal cut-offs, but for a tight one on pairs and looser ones on triples. The bases are jun-cc-pV(n+d)Z for H, B to F and Al to Cl, cc-pwCVnZ for the d block, and aug-cc-pwCVnZ less its highest diffuse shell for the heavier p block, with core potentials from Cu on. The d block's outer cores and the heavier p block's d shells are correlated, and other cores are frozen. On 14 small reactions of ours, the local approximation was 0.014 eV (0.6% of their mean size) from canonical CCSD(T) on average, and at most 0.04 eV (3%), and bound every complex a little too weakly.", "charges_and_bond_orders": "Charges, Wiberg's bond orders (both in intrinsic atomic orbitals) and frontier levels are ωB97M-V's in SMD. Atoms are numbered by their lines in that point's own structure, and angles are in degrees.", "free_energies": "A free energy adds to each method's energy the zero-point and thermal terms of a rigid rotor and harmonic oscillator, with Grimme's free-rotor entropy for soft modes, at 1 mol/L. Each state is the lowest arrangement that was found for it, with no symmetry number or entropy of conformers, so values are for one bond. Changes of conformer and of hydrogen bonds, the moves of protons away from an intermediate's centre or within the reactants' and products' complexes, and a metal's uptake of water are all taken to be fast.", "barriers_and_rates": "The barrier is the largest rise in free energy along the path, from the separate reactants, their complex, or any intermediate that is reached before that rise's top. B3LYP-D4, with estimated thermal terms, judges which minima off the path are so reached. But where such a minimum seemed deep enough to raise the barrier, and its way in lay within about 30 kJ/mol of that top, ωB97M-V at 25 °C settles it for all methods. Every method's barrier is along the path that is lowest by ωB97M-V, which needn't be its own lowest. Rates are Eyring's, with no tunnelling or recrossing. The continuum is that of pure water at 25 °C at every temperature, which is a rough stand-in for a hot or concentrated bath, and its own entropy is counted in the energy. Bringing molecules together costs a gas's entropy here, so a barrier from the separate reactants probably grows too fast with temperature, by roughly 15 kJ/mol in 100 K, and these rates give no reliable activation energy."}, "known_errors": "These calculations missed their check against measurements, in every method. On 31 measured rates of molecules in water, ωB97M-V's barriers are 13 kJ/mol (17%) off on average, which is over a hundredfold in rate. It orders 49 of 53 clearly different pairs of molecules' rates rightly, but its differences are about as far off as the measured ones are large. Against 19 etch rates of Si, Ge and their compounds, each taken as one site's barrier, it's 27 kJ/mol (30%) off, and orders only 16 of 21 clear pairs rightly, so it doesn't predict selectivities. Its 22 activation energies are 30 kJ/mol (51%) too low on average. No molecule tested an oxidation, fluoride's attack on Si, or any bond of Si or Ge but Si–O, and nothing tested HfO₂, ZrO₂, a low-k film or any III–V compound but AlN. For bonds of Ge, ωB97M-V rightly makes SiGe slower than Si in TMAH, but with a barrier 40 kJ/mol (46%) too high. That of Ge in H₂O₂ is 57 (83%) too high, which wrongly makes it slower than Si there, though it really etches far faster. The continuum alone hydrates a small ion too weakly, so with few waters the separate reactants lie too high, by tens of kJ/mol where there are none, and the levels above them are too low. The barrier can still be much higher, with so little water to carry a proton or hydrate the group that leaves. In our oxidations by peroxides, ωB97M-V is on average 14 kJ/mol (about 12% of the barrier) above CCSD(T) at 100 highest saddles whose O–O is over 1.7 Å, by up to 49, but on average level with it at 292 shorter ones. So a barrier with a long O–O is probably too high, and its choice between two mechanisms with unlike O–O lengths is unreliable. The products' complex is the lowest oxidised form that was found, which may lie further steps beyond the last saddle. In our own tests, three new searches in place of the one, with an earlier and less thorough way of following them up, moved 102 barriers by 4 kJ/mol (6%) on average, 13 of them by over 10, and by at most 26. Converging and vibrating the structures again in a triple-zeta basis on every atom moved 21 smaller cases' barriers by 1.2 kJ/mol (1.4%) on average, and by at most 4. The forces leave out the grid's response. Adding it, on a finer grid, moved 34 structures' free energies by 0.3 kJ/mol on average (0.4% of a typical barrier), and by at most 3.", "separate_reactants": {"about": "The zero of every level is the cluster alone at 1 mol/L, and the etchant together with its waters at 1 mol/L, each in the continuum.", "cluster": {"centre": "Ge2", "centre's_charge": 0.05, "centre's_neighbours": [{"atoms": "Ge2–Si3", "group": "SiH₃, which leaves", "length_ang": 2.391, "bond_order": 1.0, "charge": 0.44}, {"atoms": "Ge2–Si1", "group": "SiH₃", "length_ang": 2.391, "bond_order": 1.0, "charge": 0.44, "angle_from_the_leaving_atom": 111}, {"atoms": "Ge2–H7", "group": "H", "length_ang": 1.545, "bond_order": 0.97, "charge": -0.07, "angle_from_the_leaving_atom": 109}, {"atoms": "Ge2–H8", "group": "H", "length_ang": 1.545, "bond_order": 0.97, "charge": -0.07, "angle_from_the_leaving_atom": 109}], "highest_filled_eV": -9.633, "lowest_empty_eV": 1.108}, "etchant_with_its_waters": {"molecules": "HO₂⁻ + H₂O", "highest_filled_eV": -8.452}}, "mechanism": "oxidation in several steps", "lowest_path_found": [{"point": "the reactants' complex", "molecules": "GeSi₂H₈ + HO₂⁻ + H₂O", "free_energy_at_25_C_kJ_per_mol": {"ωB97M-V": 26.5, "PBE0-D3(BJ)": 26.3, "r²SCAN-D4": 25.8, "LC-ωPBE-D3(BJ)": 27.8, "CCSD(T)": 27.2, "ωB97M-V in C-PCM": 33.8}, "energy_without_thermal_terms_by_ωB97M-V_kJ_per_mol": -16.3, "centre": "Ge2", "centre's_charge": 0.05, "centre's_neighbours": [{"atoms": "Ge2–Si3", "group": "SiH₃, which leaves", "length_ang": 2.39, "bond_order": 1.0, "charge": 0.44}, {"atoms": "Ge2–Si1", "group": "SiH₃", "length_ang": 2.389, "bond_order": 1.0, "charge": 0.44, "angle_from_the_leaving_atom": 112}, {"atoms": "Ge2–H10", "group": "H", "length_ang": 1.546, "bond_order": 0.97, "charge": -0.07, "angle_from_the_leaving_atom": 109}, {"atoms": "Ge2–H11", "group": "H", "length_ang": 1.546, "bond_order": 0.96, "charge": -0.08, "angle_from_the_leaving_atom": 110}]}, {"point": "saddle 1", "what": "Between the two ends of its descents, Si3–O5 forms.", "unstable_mode_per_cm": "41i", "that_mode_mostly_changes": ["Si3–O5"], "free_energy_at_25_C_kJ_per_mol": {"ωB97M-V": 29.8, "PBE0-D3(BJ)": 31.0, "r²SCAN-D4": 28.6, "LC-ωPBE-D3(BJ)": 32.8, "CCSD(T)": 32.0, "ωB97M-V in C-PCM": 31.0}, "energy_without_thermal_terms_by_ωB97M-V_kJ_per_mol": -14.9, "centre": "Ge2", "centre's_charge": 0.05, "centre's_neighbours": [{"atoms": "Ge2–Si3", "group": "SiH₃, which leaves", "length_ang": 2.39, "bond_order": 1.0, "charge": 0.45}, {"atoms": "Ge2–Si1", "group": "SiH₃", "length_ang": 2.389, "bond_order": 1.0, "charge": 0.44, "angle_from_the_leaving_atom": 111}, {"atoms": "Ge2–H10", "group": "H", "length_ang": 1.548, "bond_order": 0.96, "charge": -0.08, "angle_from_the_leaving_atom": 109}, {"atoms": "Ge2–H11", "group": "H", "length_ang": 1.546, "bond_order": 0.96, "charge": -0.08, "angle_from_the_leaving_atom": 112}], "other_changing_bonds": [{"atoms": "Si3–O5", "length_ang": 3.223, "bond_order": 0.03}], "other_imaginary_modes_counted_as_real_per_cm": ["15i"]}, {"point": "intermediate 1", "what": "an intermediate with the bond whole", "molecules": "GeSi₂H₉O₂⁻ + H₂O", "free_energy_at_25_C_kJ_per_mol": {"ωB97M-V": -0.3, "PBE0-D3(BJ)": 0.8, "r²SCAN-D4": -4.4, "LC-ωPBE-D3(BJ)": 12.3, "CCSD(T)": -1.7, "ωB97M-V in C-PCM": -21.2}, "energy_without_thermal_terms_by_ωB97M-V_kJ_per_mol": -47.1, "centre": "Ge2", "centre's_charge": -0.13, "centre's_neighbours": [{"atoms": "Ge2–Si3", "group": "SiH₃(O), which leaves", "length_ang": 2.579, "bond_order": 0.7, "charge": 0.72}, {"atoms": "Ge2–Si1", "group": "SiH₃", "length_ang": 2.409, "bond_order": 1.01, "charge": 0.37, "angle_from_the_leaving_atom": 116}, {"atoms": "Ge2–H10", "group": "H", "length_ang": 1.575, "bond_order": 0.95, "charge": -0.12, "angle_from_the_leaving_atom": 117}, {"atoms": "Ge2–H11", "group": "H", "length_ang": 1.575, "bond_order": 0.95, "charge": -0.12, "angle_from_the_leaving_atom": 118}]}, {"point": "saddle 2", "what": "Between the two ends of its descents, Ge2–O4 forms, Ge2–Si3 breaks and O4–O5 breaks.", "unstable_mode_per_cm": "423i", "that_mode_mostly_changes": ["O4–O5", "Ge2–O4"], "free_energy_at_25_C_kJ_per_mol": {"ωB97M-V": 33.1, "PBE0-D3(BJ)": 23.8, "r²SCAN-D4": -3.8, "LC-ωPBE-D3(BJ)": 58.5, "CCSD(T)": 20.0, "ωB97M-V in C-PCM": 14.6}, "energy_without_thermal_terms_by_ωB97M-V_kJ_per_mol": -13.5, "centre": "Ge2", "centre's_charge": -0.08, "centre's_neighbours": [{"atoms": "Ge2–Si3", "group": "SiH₃(O), which leaves", "length_ang": 2.609, "bond_order": 0.55, "charge": 0.78}, {"atoms": "Ge2–Si1", "group": "SiH₃", "length_ang": 2.397, "bond_order": 1.01, "charge": 0.39, "angle_from_the_leaving_atom": 119}, {"atoms": "Ge2–O4", "group": "O(O)(Si)", "length_ang": 2.648, "bond_order": 0.15, "charge": -0.57, "hydrogen_bonds_accepted": 1, "angle_from_the_leaving_atom": 39}, {"atoms": "Ge2–H10", "group": "H", "length_ang": 1.564, "bond_order": 0.95, "charge": -0.11, "angle_from_the_leaving_atom": 119}, {"atoms": "Ge2–H11", "group": "H", "length_ang": 1.571, "bond_order": 0.94, "charge": -0.12, "angle_from_the_leaving_atom": 104}], "other_changing_bonds": [{"atoms": "O4–O5", "length_ang": 1.613, "bond_order": 0.84}]}, {"point": "the products' complex", "molecules": "GeSiH₆O + SiH₃O⁻ + H₂O", "free_energy_at_25_C_kJ_per_mol": {"ωB97M-V": -417.2, "PBE0-D3(BJ)": -400.9, "r²SCAN-D4": -414.5, "LC-ωPBE-D3(BJ)": -410.2, "CCSD(T)": -422.6, "ωB97M-V in C-PCM": -427.0}, "energy_without_thermal_terms_by_ωB97M-V_kJ_per_mol": -472.1, "centre": "Ge2", "centre's_charge": 0.66, "centre's_neighbours": [{"atoms": "Ge2–Si3", "group": "SiH₃(O), which leaves", "length_ang": 4.607, "bond_order": 0, "charge": 1.0}, {"atoms": "Ge2–Si1", "group": "SiH₃", "length_ang": 2.397, "bond_order": 0.97, "charge": 0.39}, {"atoms": "Ge2–O6", "group": "OH", "length_ang": 1.814, "bond_order": 0.78, "charge": -0.94, "hydrogen_bonds_accepted": 0}, {"atoms": "Ge2–H10", "group": "H", "length_ang": 1.548, "bond_order": 0.92, "charge": -0.12}, {"atoms": "Ge2–H11", "group": "H", "length_ang": 1.543, "bond_order": 0.94, "charge": -0.1}]}], "barrier": {"at_25_C_kJ_per_mol": {"ωB97M-V": 33.4, "PBE0-D3(BJ)": 31.0, "r²SCAN-D4": 28.6, "LC-ωPBE-D3(BJ)": 58.5, "CCSD(T)": 32.0, "ωB97M-V in C-PCM": 35.7}, "range_over_the_methods_kJ_per_mol": 29.9, "that_range_as_percent_of_ωB97M-V's_barrier": 89, "by_ωB97M-V_it_runs": "from intermediate 1 to saddle 2", "its_parts_by_ωB97M-V_kJ_per_mol": {"energy_in_a_vacuum": 29.7, "the_continuum": 4.0, "zero_point_energy": -3.8, "thermal_enthalpy": -2.0, "minus_T_times_entropy": 5.6}, "the_same_rise_by_the_structures'_B3LYP-D4_kJ_per_mol": 19.2}, "rates": [{"celsius": 25, "barrier_by_ωB97M-V_kJ_per_mol": 33.4, "log10_of_the_rate_per_second_with_1_mol_per_L_of_etchant": {"ωB97M-V": 6.9, "PBE0-D3(BJ)": 7.4, "r²SCAN-D4": 7.8, "LC-ωPBE-D3(BJ)": 2.6, "CCSD(T)": 7.2, "ωB97M-V in C-PCM": 6.5}, "log10_of_the_dilute_rate_constant_from_the_separate_reactants_by_ωB97M-V_L_per_mol_s": 7.0}, {"celsius": 80, "barrier_by_ωB97M-V_kJ_per_mol": 41.3, "log10_of_the_rate_per_second_with_1_mol_per_L_of_etchant": {"ωB97M-V": 6.8, "PBE0-D3(BJ)": 7.1, "r²SCAN-D4": 7.5, "LC-ωPBE-D3(BJ)": 3.0, "CCSD(T)": 7.0, "ωB97M-V in C-PCM": 6.8}}], "another_path": {"mechanism": "oxidation in several steps", "points": ["the reactants' complex", "saddle 1", "intermediate 1", {"point": "held point 1", "what": "No lower saddle was found for this part, in which Ge2–Si3 breaks. In its place this is the structure relaxed with Ge2–Si3 held apart, from which DFT falls to the bonded side when it's let go.", "force_left_on_that_bond_eV_per_ang": 0.12, "free_energy_at_25_C_kJ_per_mol": {"ωB97M-V": 6.2, "PBE0-D3(BJ)": 19.5, "r²SCAN-D4": 11.9, "LC-ωPBE-D3(BJ)": 34.5, "CCSD(T)": 6.5, "ωB97M-V in C-PCM": -12.9}, "energy_without_thermal_terms_by_ωB97M-V_kJ_per_mol": -38.8, "centre": "Ge2", "centre's_charge": -0.5, "centre's_neighbours": [{"atoms": "Ge2–Si3", "group": "SiH₃(O), which leaves", "length_ang": 3.906, "bond_order": 0.06, "charge": 0.99}, {"atoms": "Ge2–Si1", "group": "SiH₃", "length_ang": 2.438, "bond_order": 1.05, "charge": 0.33, "angle_from_the_leaving_atom": 81}, {"atoms": "Ge2–H10", "group": "H", "length_ang": 1.605, "bond_order": 0.95, "charge": -0.15, "angle_from_the_leaving_atom": 119}, {"atoms": "Ge2–H11", "group": "H", "length_ang": 1.605, "bond_order": 0.95, "charge": -0.15, "angle_from_the_leaving_atom": 146}]}, {"point": "intermediate 2", "what": "an intermediate with the bond broken and nothing in its place", "molecules": "SiH₄O₂ + GeSiH₅⁻ + H₂O", "free_energy_at_25_C_kJ_per_mol": {"ωB97M-V": 0.4, "PBE0-D3(BJ)": 8.6, "r²SCAN-D4": 0.8, "LC-ωPBE-D3(BJ)": 25.2, "CCSD(T)": 0.6, "ωB97M-V in C-PCM": -20.0}, "energy_without_thermal_terms_by_ωB97M-V_kJ_per_mol": -46.8, "centre": "Ge2", "centre's_charge": -0.43, "centre's_neighbours": [{"atoms": "Ge2–Si3", "group": "SiH₃(O), which leaves", "length_ang": 4.376, "bond_order": 0, "charge": 1.01}, {"atoms": "Ge2–Si1", "group": "SiH₃", "length_ang": 2.427, "bond_order": 1.04, "charge": 0.35, "angle_from_the_leaving_atom": 77}, {"atoms": "Ge2–H10", "group": "H", "length_ang": 1.593, "bond_order": 0.95, "charge": -0.14, "angle_from_the_leaving_atom": 155}, {"atoms": "Ge2–H11", "group": "H", "length_ang": 1.594, "bond_order": 0.95, "charge": -0.14, "angle_from_the_leaving_atom": 108}], "imaginary_modes_counted_as_real_per_cm": ["18i"]}, {"point": "saddle 3", "what": "Between the two ends of its descents, Ge2–O4 forms and O4–O5 breaks.", "unstable_mode_per_cm": "471i", "that_mode_mostly_changes": ["O4–O5", "Ge2–O4"], "free_energy_at_25_C_kJ_per_mol": {"ωB97M-V": 35.3, "PBE0-D3(BJ)": 35.8, "r²SCAN-D4": 7.0, "LC-ωPBE-D3(BJ)": 74.5, "CCSD(T)": 26.4, "ωB97M-V in C-PCM": 14.8}, "energy_without_thermal_terms_by_ωB97M-V_kJ_per_mol": -3.6, "centre": "Ge2", "centre's_charge": -0.41, "centre's_neighbours": [{"atoms": "Ge2–Si3", "group": "SiH₃(O), which leaves", "length_ang": 5.214, "bond_order": 0, "charge": 1.03}, {"atoms": "Ge2–Si1", "group": "SiH₃", "length_ang": 2.418, "bond_order": 1.05, "charge": 0.36, "angle_from_the_leaving_atom": 108}, {"atoms": "Ge2–O4", "group": "OH(O)", "length_ang": 2.871, "bond_order": 0.14, "charge": -0.41, "hydrogen_bonds_accepted": 1, "angle_from_the_leaving_atom": 15}, {"atoms": "Ge2–H10", "group": "H", "length_ang": 1.59, "bond_order": 0.95, "charge": -0.14, "angle_from_the_leaving_atom": 109}, {"atoms": "Ge2–H11", "group": "H", "length_ang": 1.591, "bond_order": 0.95, "charge": -0.14, "angle_from_the_leaving_atom": 139}], "other_changing_bonds": [{"atoms": "O4–O5", "length_ang": 1.601, "bond_order": 0.87}]}, "the products' complex"], "barrier_at_25_C_kJ_per_mol": {"ωB97M-V": 35.6, "PBE0-D3(BJ)": 35.8, "r²SCAN-D4": 28.6, "LC-ωPBE-D3(BJ)": 74.5, "CCSD(T)": 32.0, "ωB97M-V in C-PCM": 36.0}}, "rival_saddles": [{"between_the_same_states_as": "saddle 2", "point": "saddle 4", "what": "Between the two ends of its descents, Ge2–O5 forms, Ge2–Si3 breaks and O4–O5 breaks.", "unstable_mode_per_cm": "415i", "that_mode_mostly_changes": ["O4–O5", "Ge2–O5"], "free_energy_at_25_C_kJ_per_mol": {"ωB97M-V": 34.0, "PBE0-D3(BJ)": 25.2, "r²SCAN-D4": -2.5, "LC-ωPBE-D3(BJ)": 59.1, "CCSD(T)": 21.2, "ωB97M-V in C-PCM": 14.3}, "energy_without_thermal_terms_by_ωB97M-V_kJ_per_mol": -12.1, "centre": "Ge2", "centre's_charge": -0.08, "centre's_neighbours": [{"atoms": "Ge2–Si3", "group": "SiH₃(O), which leaves", "length_ang": 2.603, "bond_order": 0.56, "charge": 0.77}, {"atoms": "Ge2–Si1", "group": "SiH₃", "length_ang": 2.397, "bond_order": 1.01, "charge": 0.39, "angle_from_the_leaving_atom": 117}, {"atoms": "Ge2–O5", "group": "O(O)(Si)", "length_ang": 2.646, "bond_order": 0.15, "charge": -0.57, "hydrogen_bonds_accepted": 1, "angle_from_the_leaving_atom": 39}, {"atoms": "Ge2–H10", "group": "H", "length_ang": 1.571, "bond_order": 0.94, "charge": -0.12, "angle_from_the_leaving_atom": 104}, {"atoms": "Ge2–H11", "group": "H", "length_ang": 1.562, "bond_order": 0.96, "charge": -0.11, "angle_from_the_leaving_atom": 120}], "other_changing_bonds": [{"atoms": "O4–O5", "length_ang": 1.61, "bond_order": 0.84}]}], "net_reaction": {"about": "That bond's reaction with the neutral reagent, between separate molecules in the continuum with no explicit water, each at 1 mol/L but for water, which is pure. The path's own products may differ from these, as by taking up water. Against eight measured equilibria, ωB97M-V's net reactions are 28 kJ/mol (109%) too favourable for the four in which HF replaces a borate's OH, and 6 (47%) off on average for the rest.", "smiles": "OO + [SiH3][GeH2][SiH3] >> O + [SiH3][O][GeH2][SiH3]", "free_energy_at_25_C_kJ_per_mol": {"ωB97M-V": -418.4, "PBE0-D3(BJ)": -397.1, "r²SCAN-D4": -407.7, "LC-ωPBE-D3(BJ)": -411.7, "CCSD(T)": -424.4, "ωB97M-V in C-PCM": -416.4}, "energy_without_thermal_terms_by_ωB97M-V_kJ_per_mol": -433.1}, "starts_in_the_search": 17321, "series": ["Ge–SiH₃, with H or SiH₃ on the centre, in which what changes is the number of SiH₃ groups on the centre", "Ge(SiH₃)–SiH₃, with H or OH on the centre, in which what changes is the number of OH groups on the centre", "Ge(SiH₃)–SiH₃, with H or F on the centre, in which what changes is the number of F groups on the centre", "MH₂ with two M′H₃ groups, one of which leaves, in which what changes is the elements M and M′", "GeH₂(SiH₃)–SiH₃ with each etchant"], "structures_ang": {"the separate cluster": ["Si -1.481 -1.152 -0.720", "Ge -0.502 0.791 0.270", "Si 1.864 0.550 0.514", "H -1.223 -2.344 0.131", "H -2.951 -0.991 -0.875", "H -0.888 -1.396 -2.061", "H -0.806 2.025 -0.609", "H -1.141 1.042 1.655", "H 2.465 1.764 1.126", "H 2.170 -0.618 1.382", "H 2.494 0.328 -0.813"], "the reactants' complex": ["Si -1.828 -1.262 -0.507", "Ge -0.310 -0.978 1.316", "Si -0.086 1.318 1.941", "O 2.394 -0.840 -1.550", "O 2.455 0.538 -1.032", "O 0.658 1.762 -2.380", "H -3.191 -0.825 -0.106", "H -1.397 -0.443 -1.670", "H -1.894 -2.686 -0.931", "H -0.813 -1.793 2.529", "H 1.069 -1.562 0.932", "H 0.061 2.177 0.740", "H -1.299 1.751 2.684", "H 1.097 1.516 2.819", "H -0.189 1.384 -2.104", "H 1.906 -1.312 -0.854", "H 1.369 1.256 -1.827"], "saddle 1": ["Si -2.119 -1.144 -0.178", "Ge -0.150 -0.919 1.157", "Si 0.178 1.343 1.854", "O 2.827 0.473 -0.795", "O 1.609 1.265 -1.032", "O 0.621 0.177 -3.122", "H -1.979 -0.367 -1.438", "H -2.379 -2.565 -0.529", "H -3.298 -0.620 0.561", "H -0.295 -1.825 2.404", "H 1.063 -1.461 0.368", "H -0.466 2.303 0.925", "H -0.485 1.506 3.180", "H 1.612 1.679 2.031", "H -0.239 -0.181 -2.858", "H 2.499 -0.275 -0.265", "H 1.004 0.612 -2.263"], "intermediate 1": ["Si -1.312 -3.006 1.531", "Ge -1.274 -0.599 1.612", "Si -0.079 0.588 -0.341", "O 0.725 1.598 -1.678", "O 1.301 0.740 -2.705", "O 2.855 3.074 -0.868", "H 0.070 -3.574 1.514", "H -2.017 -3.689 2.659", "H -1.970 -3.500 0.283", "H -2.800 -0.273 1.826", "H -0.724 -0.346 3.066", "H -0.366 1.920 0.274", "H -1.018 -0.057 -1.302", "H 1.176 -0.150 -0.025", "H 0.626 0.772 -3.406", "H 2.746 3.946 -1.273", "H 2.062 2.558 -1.166"], "saddle 2": ["Si -1.533 1.291 -1.932", "Ge 0.335 -0.100 -1.366", "Si 1.636 0.373 0.846", "O -0.019 0.027 1.255", "O -0.393 0.090 2.823", "O -1.017 -2.579 1.088", "H -1.207 2.728 -1.700", "H -2.006 1.187 -3.345", "H -2.703 0.973 -1.065", "H -0.146 -1.558 -1.663", "H 1.391 0.154 -2.500", "H 2.021 0.577 2.313", "H 2.085 1.692 0.295", "H 2.659 -0.663 0.485", "H 0.492 0.291 3.189", "H -0.654 -1.667 1.125", "H -0.941 -2.816 0.152"], "the products' complex": ["Si 0.752 0.599 1.794", "Ge -0.919 1.967 0.752", "Si -0.319 -2.343 -0.759", "O -0.541 -0.890 -1.405", "O 1.414 0.656 -2.211", "O -2.003 0.942 -0.280", "H 1.871 0.319 0.860", "H 0.152 -0.688 2.227", "H 1.298 1.298 2.988", "H -0.299 3.073 -0.136", "H -1.872 2.621 1.775", "H -1.240 -2.620 0.391", "H -0.542 -3.463 -1.731", "H 1.067 -2.549 -0.226", "H 1.959 0.824 -1.429", "H -1.462 0.211 -0.726", "H 0.681 0.043 -1.885"], "held point 1": ["Si -2.258 -0.955 1.681", "Ge -0.344 -2.220 2.506", "Si 1.503 0.218 0.075", "O 2.123 1.519 -0.823", "O 2.494 1.000 -2.134", "O 0.529 2.010 -3.642", "H -1.970 0.515 1.604", "H -2.608 -1.326 0.270", "H -3.574 -1.022 2.403", "H -0.581 -1.782 4.032", "H -1.178 -3.583 2.653", "H 1.212 0.863 1.372", "H 0.288 -0.297 -0.592", "H 2.536 -0.834 0.180", "H 1.769 1.380 -2.709", "H 0.371 2.946 -3.438", "H -0.313 1.571 -3.438"], "intermediate 2": ["Si 2.096 0.571 -0.573", "Ge 0.351 -0.061 -2.137", "Si -1.884 0.994 1.474", "O -1.640 -0.585 0.914", "O -2.300 -0.713 -0.377", "O 0.447 -2.438 1.236", "H 1.624 1.592 0.416", "H 2.516 -0.592 0.278", "H 3.391 1.121 -1.090", "H 1.282 -0.983 -3.043", "H 0.474 1.241 -3.048", "H -3.333 1.234 1.657", "H -1.160 0.988 2.763", "H -1.315 1.969 0.520", "H -1.516 -0.575 -1.023", "H 1.241 -1.976 0.923", "H -0.273 -1.785 1.110"], "saddle 3": ["Si 0.564 2.731 1.103", "Ge 1.561 0.538 1.315", "Si -1.794 -2.975 -0.577", "O -0.033 -1.118 -0.403", "O -0.458 -2.335 -1.353", "O 0.033 0.891 -2.367", "H 0.567 3.181 -0.328", "H 1.155 3.882 1.860", "H -0.880 2.716 1.492", "H 1.569 0.452 2.903", "H 3.079 0.975 1.129", "H -2.247 -4.067 -1.474", "H -1.432 -3.516 0.755", "H -2.861 -1.957 -0.426", "H 0.257 1.731 -1.938", "H 0.061 0.231 -1.639", "H 0.857 -1.361 -0.052"], "saddle 4": ["Si -1.435 2.224 -1.116", "Ge 0.467 0.771 -1.229", "Si 1.486 -0.044 1.024", "O -0.661 -1.521 2.169", "O -0.138 -0.664 0.911", "O -0.679 -2.832 -0.785", "H -1.758 2.959 -2.375", "H -1.241 3.261 -0.061", "H -2.659 1.460 -0.743", "H 1.602 1.641 -1.879", "H 0.126 -0.255 -2.357", "H 2.664 -0.647 0.320", "H 1.690 -0.672 2.405", "H 1.820 1.378 1.366", "H 0.143 -1.489 2.727", "H -0.476 -2.053 -0.222", "H -0.949 -3.517 -0.155"]}, "run_times": ["search by a learned potential (OrbMol-v2) plus a model of solvation, 4 runs (6 to 17 atoms): 19 to 1,099 s each on 16 vCPUs (AMD EPYC).", "convergence of saddles, with the descents to their ends, by B3LYP-D4 in C-PCM water, in PySCF, 5 runs (17 atoms): 224 to 613 s each on 8 vCPUs (AMD EPYC, Intel Xeon).", "relaxation of the lowest candidates by B3LYP-D4 in C-PCM water, in PySCF, 4 runs (17 atoms): 166 to 308 s each on 8 vCPUs (AMD EPYC, Intel Xeon).", "search by a learned potential (OrbMol-v2) plus a model of solvation, 2 runs (17 atoms): 257 to 261 s each on 32 vCPUs (AMD EPYC).", "vibrations by B3LYP-D4 in C-PCM water, in PySCF, 9 runs (17 atoms): 185 to 304 s each on 16 vCPUs (AMD EPYC, Intel Xeon).", "def2-TZVPD single points in PySCF, in four functionals in SMD water, and in ωB97M-V also in C-PCM and a vacuum, 14 runs (3 to 17 atoms): 18 to 329 s each on 4 vCPUs (AMD EPYC, Intel Xeon).", "relaxation of the lowest candidates by B3LYP-D4 in C-PCM water, in PySCF, 5 runs (3 to 12 atoms): 17 to 159 s each on 4 vCPUs (AMD EPYC).", "vibrations by B3LYP-D4 in C-PCM water, in PySCF, 5 runs (3 to 12 atoms): 7 to 196 s each on 4 vCPUs (AMD EPYC).", "search by a learned potential (OrbMol-v2) plus a model of solvation, 3 runs (3 to 6 atoms): 10 to 418 s each on 4 vCPUs (AMD EPYC)."]}